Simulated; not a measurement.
{"formula": "SrCoGe2O6", "space_group": "C2/c", "property": "electric field gradients and quadrupole couplings", "method": {"name": "r²SCAN+U (U = 2.3 eV on Co)", "program": "dft", "known_error": "In our tests on 74 crystals, none a known magnet or with a U, 83 quadrupole couplings lay typically 10% from the measured ones, but small ones can be far off, and in four salts with nearly degenerate d orbitals Fe's Mössbauer splittings were mostly 1.6 to 3 times too large."}, "notes": ["The gradients are for atoms at rest. Vzz is the tensor's principal value of largest size. A coupling is the size of eQVzz/h, for the isotope's tabulated quadrupole moment Q (Stone, IAEA, INDC(NDS)-0833, 2021). A site's number counts its element's sites in the structure's order.", "The gradients are those of the magnetic state, whose order, uneven filling of the orbitals or slight distortion can give a site a gradient or an asymmetry that the structure's symmetry forbids. Where it makes a site's atoms differ, the largest is given. An NQR line leaves out the hyperfine field of that order, which would split it.", "The remaining notes are on the crystal's structure and ground state.", "In our tests on oxides, the gap in r²SCAN with a U missed measured ones by 0.5 eV on average, and was about as often too wide as too narrow.", "r²SCAN+U can choose the wrong magnetic order, or give one to a crystal that really has none."], "caution": "The crystal's structure or ground state is in some doubt; see the notes after the results.", "structure": {"cell": {"a": 10.262, "b": 9.272, "c": 5.501, "beta": 105.54}, "sites": [["Sr", "4e", 0, 0.1945, 0.25], ["Co", "4e", 0, 0.5918, 0.25], ["Ge", "8f", 0.2188, 0.0962, 0.7889], ["O", "8f", 0.107, 0.4161, 0.1326], ["O", "8f", 0.1451, 0.0201, 0.0204], ["O", "8f", 0.1445, 0.2598, 0.6897]], "relaxed_in": "r²SCAN+U (U = 2.3 eV on Co)", "starting_structure": "a calculated one from the Materials Cloud three-dimensional crystals database, as copied in the data set Massive Atomic Diversity"}, "values": {"sites": {"Sr": {"Vzz_1e21_V_per_m2": 7.44, "asymmetry": 0.12, "isotope": "87Sr", "quadrupole_coupling_size_MHz": 54.9, "highest_NQR_line_MHz": 9.13}, "Co": {"Vzz_1e21_V_per_m2": 9.73, "asymmetry": 0.31, "Vzz_axis": "at 64° to its shortest bond (to O)", "isotope": "59Co", "quadrupole_coupling_size_MHz": 98.9, "highest_NQR_line_MHz": 21.0}, "Ge": {"Vzz_1e21_V_per_m2": -11.2, "asymmetry": 0.68, "isotope": "73Ge", "quadrupole_coupling_size_MHz": 53.3, "highest_NQR_line_MHz": 8.54}, "O1": {"Vzz_1e21_V_per_m2": 9.95, "asymmetry": 0.35, "isotope": "17O", "quadrupole_coupling_size_MHz": 6.16, "highest_NQR_line_MHz": 1.81}, "O2": {"Vzz_1e21_V_per_m2": 10.5, "asymmetry": 0.51, "isotope": "17O", "quadrupole_coupling_size_MHz": 6.51, "highest_NQR_line_MHz": 1.87}, "O3": {"Vzz_1e21_V_per_m2": 10.7, "asymmetry": 0.1, "isotope": "17O", "quadrupole_coupling_size_MHz": 6.64, "highest_NQR_line_MHz": 1.99}}}, "ground_state": {"method": "r²SCAN+U", "program": "dft", "energy_above_hull_meV_per_atom": 0, "magnetic_order": "antiferromagnetic"}, "notes_on_the_results": {"notes": ["By Löwdin's projections, Co's d orbitals hold 7.20 electrons, and dxy + dx²−y² − (dxz + dyz)/2 − dz² is +0.37, with z along the axis of Vzz. These counts move charge from anions to cations, so they compare only between sites with like neighbours, and to about 0.03 electron. A positive imbalance makes Vzz more positive, but uneven p orbitals, which aren't counted, often outweigh it.", "The remaining notes are on the crystal's structure and ground state.", "One compound that might be among its lowest competing phases, Co₂₉Ge₁₃O₅₆ (from the Materials Project, space group R3, with 98 atoms in its primitive cell), went uncalculated, so the energy above the hull may be too low.", "The electrons with a U may settle in several states, and this is the lowest that a search found in this cell."]}, "run_times": {"this_property": ["r²SCAN+U single point with electric field gradients (40 atoms, 80 k-points, spin-polarised): 74 s on 16 vCPUs (AMD EPYC).", "r²SCAN+U single point (40 atoms, 80 k-points, spin-polarised): 2.9 min on 16 vCPUs (Intel Xeon).", "Together these used 65 vCPU-minutes."]}}